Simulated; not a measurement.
{"formula": "MgCd2ZnTe4", "space_group": "I-4", "property": "Raman spectrum", "method": {"name": "harmonic modes at Γ, from force constants by displacements in r²SCAN+rVV10, and Born charges and Raman tensors by perturbation theory in r²SCAN, with Placzek's formula for a powder's areas at 532 nm and 300 K, off resonance", "program": "The DFT code, with our own scripts for the modes, their symmetries and their areas", "known_error": "In our tests on 40 insulators, half of 110 measured Raman lines were met within 1.4%, and nine in ten within 7%; the line of largest area was the one that is measured strongest in 8 of 10 crystals (whose spectra we took from memory), and no efficiency was set against a measured one."}, "notes": ["Strongest means of largest area. Widths aren't calculated, and a narrow line may stand taller.", "Only a few kinds of bond are examined in naming a mode's motion, so it may also stretch others.", "The values leave out spin–orbit coupling.", "The remaining notes are on the crystal's structure and ground state.", "The gap in r²SCAN+rVV10 is typically 20 to 30% too narrow, by our tests.", "With spin–orbit coupling a gap in r²SCAN+rVV10 is usually too narrow, so it needn't be nearer the real one than the gap without."], "caution": "Some of these results are doubtful; see the notes after them.", "values": {"lines_allowed_by_symmetry": 15, "strongest_line_cm-1": 57, "strongest_line_percent_of_area": 35, "strongest_line_efficiency_1e-9_per_cm_per_sr": 290, "total_efficiency_1e-9_per_cm_per_sr": 830, "lines": [{"frequency_cm-1": 40, "symmetry": "E", "area_percent_of_strongest": null, "kinetic_energy_and_motion": "Cd 48%, Te 46%"}, {"frequency_cm-1": 51, "symmetry": "B", "area_percent_of_strongest": 58, "kinetic_energy_and_motion": "Cd 43%, Te 37%, Zn 20%"}, {"frequency_cm-1": 57, "symmetry": "B", "area_percent_of_strongest": 100, "kinetic_energy_and_motion": "Te 52%, Cd 38%"}, {"frequency_cm-1": 64, "symmetry": "E", "area_percent_of_strongest": 65, "kinetic_energy_and_motion": "Te 60%, Zn 17%, Cd 17%"}, {"frequency_cm-1": 121, "symmetry": "A", "area_percent_of_strongest": 15, "kinetic_energy_and_motion": "Te 100%"}, {"frequency_cm-1": 124, "symmetry": "A", "area_percent_of_strongest": 20, "kinetic_energy_and_motion": "Te 100%"}, {"frequency_cm-1": 134, "symmetry": "A", "area_percent_of_strongest": 9, "kinetic_energy_and_motion": "Te 100%"}, {"frequency_cm-1": 134, "symmetry": "E", "area_percent_of_strongest": 9, "kinetic_energy_and_motion": "Cd 65%, Te 28%"}, {"frequency_cm-1": 143, "symmetry": "B", "area_percent_of_strongest": 2, "kinetic_energy_and_motion": "Te 49%, Cd 45%"}, {"frequency_cm-1": 147, "symmetry": "E", "area_percent_of_strongest": 2, "kinetic_energy_and_motion": "Te 56%, Cd 43%"}, {"frequency_cm-1": 150, "symmetry": "B", "area_percent_of_strongest": 2, "kinetic_energy_and_motion": "Te 52%, Cd 46%"}, {"frequency_cm-1": 168, "symmetry": "E", "area_percent_of_strongest": 4, "kinetic_energy_and_motion": "Zn 62%, Te 37%; stretches Zn–Te"}, {"frequency_cm-1": 175, "symmetry": "B", "area_percent_of_strongest": 4, "kinetic_energy_and_motion": "Zn 63%, Te 37%; stretches Zn–Te"}, {"frequency_cm-1": 250, "symmetry": "E", "area_percent_of_strongest": "<1", "kinetic_energy_and_motion": "Mg 88%; stretches Mg–Te"}, {"frequency_cm-1": 262, "symmetry": "B", "area_percent_of_strongest": "<1", "kinetic_energy_and_motion": "Mg 88%; stretches Mg–Te"}], "optical_modes_by_where_symmetry_allows_them": {"Raman": "3A", "Raman and infrared": "6B + 6E"}, "mean_electronic_permittivity": 6.8}, "structure": {"cell": {"a": 6.387, "c": 12.766}, "sites": [["Mg", "2a", 0, 0, 0], ["Cd", "2b", 0, 0, 0.5], ["Cd", "2c", 0, 0.5, 0.25], ["Zn", "2d", 0, 0.5, 0.75], ["Te", "8g", 0.2345, 0.2593, 0.8711]], "relaxed_in": "r²SCAN+rVV10", "starting_structure": "a calculated one from the Open Quantum Materials Database"}, "ground_state": {"method": "r²SCAN+rVV10", "program": "dft", "energy_above_hull_meV_per_atom": 8, "magnetic_order": "none"}, "notes_on_the_results": {"notes": ["Its lines under 50 cm⁻¹ aren't counted among the strongest, in the shares or in the efficiencies. They lie close to the laser's own line, and their areas go nearly as the inverse square of an unsure frequency. As calculated, and in percent of the strongest line above 50 cm⁻¹, the area is 9 at 40 cm⁻¹.", "The line at 64 cm⁻¹ is 65% as strong as the strongest, so the calculation's error could make them change places.", "In the vibration at 57 cm⁻¹, with the largest move of an atom taken as 0.1 Å, the first-order changes of length include −0.02 to +0.02 Å for Cd–Te (2.82 to 2.83 Å long).", "For the three strongest lines above 50 cm⁻¹, the sites with at least 15% of the kinetic energy are: Te (52%) and Cd1 (38%) in the B line at 57 cm⁻¹; Te (60%) and Zn (17%) in the E line at 64 cm⁻¹; Cd2 (41%), Te (37%) and Zn (20%) in the B line at 51 cm⁻¹. An element's sites are numbered in the structure's order.", "With a least direct gap of only 1.75 eV in r²SCAN+rVV10, the Raman strengths are rough, and in our test a gap of 1.2 eV gave ZnO the wrong strongest line. They grow fast as a gap narrows, so any error in the gap shows in them, and a laser of 2.33 eV that is near the real gap, or above it, gives other strengths, by resonance.", "Polar modes are given at their transverse frequencies, with only the Raman area that is scattered within about 15 cm⁻¹ of those. Their longitudinal and oblique waves scatter at other frequencies, up to 274 cm⁻¹, and are left out of the lines, the total and the shares.", "A separate calculation of its harmonic spectrum, by frozen waves, found no imaginary mode at its own wavevectors."]}, "run_times": {"this_property": ["r²SCAN+rVV10 finite-difference Γ-point phonons with their ground state (8 atoms, 75 k-points): 80 s on 16 vCPUs (AMD EPYC).", "r²SCAN DFPT permittivity and Born charges with their ground state (8 atoms, 75 k-points, 7×7×7 k-mesh for the density and further k-points of its own for the field's response): 54 s on 16 vCPUs (AMD EPYC).", "r²SCAN DFPT Raman tensors and χ⁽²⁾ with their ground state (8 atoms, 4×4×4 k-mesh, 7×7×7 k-mesh for the density and further k-points of its own for the field's response): 8.3 min on 16 vCPUs (AMD EPYC).", "Together these used 2.8 vCPU-hours."]}}